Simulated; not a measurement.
{"formula": "NaW2O5(AsO4)", "space_group": "P2_12_12_1", "property": "electric field gradients and quadrupole couplings", "method": {"name": "r²SCAN", "program": "dft", "known_error": "In our tests on 74 crystals, 83 quadrupole couplings of various elements lay typically 10% from the measured ones, and within 25% four times in five, though small ones can be far off."}, "notes": ["The gradients are for atoms at rest. Vzz is the tensor's principal value of largest size. A coupling is the size of eQVzz/h, for the isotope's tabulated quadrupole moment Q (Stone, IAEA, INDC(NDS)-0833, 2021). A site's number counts its element's sites in the structure's order.", "Spin–orbit coupling is left out, which can move the gradients at and beside W. In our tests it moved some heavy elements' by next to nothing, and Bi's in Bi₂Se₃ by over half.", "We haven't compared a gradient at W1 and W2 with measurement, so the known error doesn't cover it.", "The remaining notes are on the crystal's structure and ground state.", "The gap in r²SCAN is typically 20 to 30% too narrow, by our tests."], "caution": "Some of these results are doubtful; see the notes after them.", "structure": {"cell": {"a": 4.91, "b": 8.693, "c": 16.613}, "sites": [["Na", "4a", 0.18, 0.0179, 0.3908], ["W", "4a", 0.1116, 0.1091, 0.6547], ["W", "4a", 0.1389, 0.6178, 0.4567], ["As", "4a", 0.1308, 0.2292, 0.2293], ["O", "4a", 0.0131, 0.2709, 0.1381], ["O", "4a", 0.048, 0.7514, 0.8991], ["O", "4a", 0.1048, 0.649, 0.7457], ["O", "4a", 0.1048, 0.7521, 0.1965], ["O", "4a", 0.1295, 0.4466, 0.8708], ["O", "4a", 0.1356, 0.9726, 0.0822], ["O", "4a", 0.1542, 0.2028, 0.9781], ["O", "4a", 0.2195, 0.4987, 0.0285], ["O", "4a", 0.2206, 0.0453, 0.2437]], "relaxed_in": "r²SCAN", "starting_structure": "a calculated one from the Materials Project"}, "values": {"sites": {"Na": {"Vzz_1e21_V_per_m2": -0.98, "asymmetry": 0.9, "isotope": "23Na", "quadrupole_coupling_size_MHz": 2.47, "highest_NQR_line_MHz": 1.39}, "W1": {"Vzz_1e21_V_per_m2": -16.7, "asymmetry": 0.52}, "W2": {"Vzz_1e21_V_per_m2": 5.54, "asymmetry": 0.82}, "As": {"Vzz_1e21_V_per_m2": 5.43, "asymmetry": 0.75, "Vzz_axis": "at 80° to its shortest bond (to O)", "isotope": "75As", "quadrupole_coupling_size_MHz": 40.8, "highest_NQR_line_MHz": 22.3}, "O1": {"Vzz_1e21_V_per_m2": 13.9, "asymmetry": 0.24, "isotope": "17O", "quadrupole_coupling_size_MHz": 8.59, "highest_NQR_line_MHz": 2.55}, "O2": {"Vzz_1e21_V_per_m2": -4.14, "asymmetry": 0.08, "isotope": "17O", "quadrupole_coupling_size_MHz": 2.56, "highest_NQR_line_MHz": 0.767}, "O3": {"Vzz_1e21_V_per_m2": 12.8, "asymmetry": 0.09, "isotope": "17O", "quadrupole_coupling_size_MHz": 7.93, "highest_NQR_line_MHz": 2.38}, "O4": {"Vzz_1e21_V_per_m2": 12.5, "asymmetry": 0.19, "isotope": "17O", "quadrupole_coupling_size_MHz": 7.74, "highest_NQR_line_MHz": 2.31}, "O5": {"Vzz_1e21_V_per_m2": 4.78, "asymmetry": 0.62, "isotope": "17O", "quadrupole_coupling_size_MHz": 2.96, "highest_NQR_line_MHz": 0.832}, "O6": {"Vzz_1e21_V_per_m2": 4.2, "asymmetry": 0.19, "isotope": "17O", "quadrupole_coupling_size_MHz": 2.6, "highest_NQR_line_MHz": 0.775}, "O7": {"Vzz_1e21_V_per_m2": 4.66, "asymmetry": 0.35, "isotope": "17O", "quadrupole_coupling_size_MHz": 2.88, "highest_NQR_line_MHz": 0.845}, "O8": {"Vzz_1e21_V_per_m2": -3.99, "asymmetry": 0.24, "isotope": "17O", "quadrupole_coupling_size_MHz": 2.47, "highest_NQR_line_MHz": 0.733}, "O9": {"Vzz_1e21_V_per_m2": 13.3, "asymmetry": 0.28, "isotope": "17O", "quadrupole_coupling_size_MHz": 8.24, "highest_NQR_line_MHz": 2.44}}}, "ground_state": {"method": "r²SCAN", "program": "dft", "energy_above_hull_meV_per_atom": 0, "magnetic_order": "none"}, "notes_on_the_results": {"notes": ["By Löwdin's projections, As's p orbital along the axis of Vzz holds 0.65 electrons, and the two across it 0.66 each on average. These counts move charge from anions to cations, so they compare only between sites with like neighbours, and to about 0.03 electron. In our tests an imbalance of under 0.2 electron followed the gradient poorly.", "Where the asymmetry is near 1, Vzz's sign and axis say little."]}, "run_times": {"this_property": ["r²SCAN single point with electric field gradients (52 atoms, 64 k-points): 43 s on 16 vCPUs (AMD EPYC).", "r²SCAN single point (52 atoms, 64 k-points): 65 s on 16 vCPUs (AMD EPYC).", "Together these used 29 vCPU-minutes."]}}